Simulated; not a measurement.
{"formula": "Sc5Te3", "space_group": "P6_3/mcm", "property": "surface energy and work function", "of": {"face": "(0 0 0 1)", "termination": "half a plane of Sc, with Sc3Te3 at 1.45 Å beneath it as cut"}, "method": {"name": "r²SCAN on a slab", "program": "dft", "known_error": "In our r²SCAN tests on four faces of Fe and Ni, work functions were 0.25 to 1.0 eV too low, and Fe's mean surface energy matched measurement; other magnets' are untested."}, "notes": ["The slab was started in the crystal's magnetic order, and no other was tried at the face.", "The surface stress is rough: in our test on one face of a metal, it went from 0.8 to 1.9 N/m with the mesh and the thickness.", "The cut leaves half of one plane on each side, and a face that ends in a whole plane can have very different values.", "The cut breaks 22.3 Sc–Sc (2.88 to 3.63 Å) and 19.1 Sc–Te (3.03 to 3.08 Å) bonds per nm², for the two new faces together.", "The slab is bare and stoichiometric. A learned potential (PET-OMat) chose its cut and starting positions, from which r²SCAN relaxed it. A reconstruction may have been missed, and no other thickness was tried.", "The values leave out spin–orbit coupling."], "caution": "The crystal's structure or ground state is in some doubt; see the notes after the results.", "structure": {"cell": {"a": 8.519, "c": 5.79}, "sites": [["Sc", "4d", "1/3", "2/3", 0], ["Sc", "6g", 0.2578, 0, 0.25], ["Te", "6g", 0.6191, 0, 0.25]], "relaxed_in": "r²SCAN", "starting_structure": "a calculated one from the Alexandria database", "slab": {"atoms": 32, "thickness_A": 11.6, "surface_cell": {"a": 8.52, "b": 8.52, "gamma": 120.0}}}, "values": {"surface_energy_J_per_m2": 0.75, "work_function_eV": 2.84, "tensile_surface_stress_averaged_over_directions_N_per_m": 2.0, "outer_atoms_move_out_from_slab_middle_A": {"Sc": -0.04}}, "ground_state": {"method": "r²SCAN", "program": "dft", "energy_above_hull_meV_per_atom": 110, "magnetic_order": "antiferromagnetic"}, "notes_on_the_results": {"notes": ["Another cut of this face gives 0.73 J/m², as the mean of its two sides.", "The remaining notes are on the crystal's structure and ground state.", "Only some starts reach its moments, and DFT often gives such a metal moments that the real one lacks, so this one's may not be real."]}, "run_times": {"this_property": ["The learned potential PET-OMat, first guess at the structure, which DFT may not use (32 atoms): 16 s on 4 vCPUs (Intel Xeon).", "The learned potential PET-OMat, screening and relaxations of candidate slabs, 3 runs (at most 96 atoms): from 54 s (1 face) to 98 s (6 faces) on 16 vCPUs, summing to 3.8 min.", "r²SCAN relaxation in a fixed cell, 3 runs (spin-polarised, cell with vacuum): from 71 s (32 atoms, 25 k-points, 5 steps) to 11 min (64 atoms, 20 k-points, 6 steps) on 16 vCPUs, summing to 14 min.", "r²SCAN relaxation in a fixed cell, 2 runs (96 atoms, 10 k-points, spin-polarised, cell with vacuum, 5 steps): 11 to 51 min each on 32 vCPUs.", "r²SCAN single point, 5 runs (spin-polarised, cell with vacuum): from 70 s (32 atoms, 49 k-points) to 29 min (96 atoms, 21 k-points) on 16 vCPUs, summing to 59 min.", "r²SCAN single point, 2 runs (32 atoms, 315 k-points, spin-polarised): 13 to 19 s each on one H100 GPU.", "r²SCAN single point (32 atoms, 294 k-points, spin-polarised): 8.2 min on 4 vCPUs (Intel Xeon 6975P-C).", "Together these used 54 vCPU-hours and 32 s of an H100.", "These runs were for 5 cuts of its faces together."]}}